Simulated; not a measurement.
{"formula": "Pb4Fe3O8Br", "space_group": "P4/mmm", "property": "band gap and magnetic moments under pressure", "method": {"name": "r²SCAN+U (U = 2.5 eV on Fe), from cells of slightly less and more volume with the shape and atoms relaxed, at 0 K", "program": "dft", "known_error": "In our tests of r²SCAN on nine mostly stiff crystals without moments, the gap's dE/d ln V was on average 1.0 eV from the measured one and its dE/dP 7 meV per GPa, though a soft crystal's error per GPa can be many times that, and those tests say nothing of a magnet's slopes."}, "notes": ["The slopes leave out spin–orbit coupling, which can change them.", "The remaining notes are on the crystal's structure and ground state.", "In our tests on oxides, the gap in r²SCAN with a U missed measured ones by 0.5 eV on average, and was about as often too wide as too narrow.", "With spin–orbit coupling a gap in r²SCAN+U is usually too narrow, so it needn't be nearer the real one than the gap without.", "r²SCAN+U can choose the wrong magnetic order, or give one to a crystal that really has none."], "caution": "Some of these results are doubtful; see the notes after them.", "structure": {"cell": {"a": 3.933, "c": 15.661}, "sites": [["Pb", "2g", 0, 0, 0.1131], ["Pb", "2g", 0, 0, 0.3704], ["Fe", "1c", 0.5, 0.5, 0], ["Fe", "2h", 0.5, 0.5, 0.2499], ["O", "2f", 0, 0.5, 0], ["O", "2h", 0.5, 0.5, 0.1311], ["O", "4i", 0, 0.5, 0.2811], ["Br", "1d", 0.5, 0.5, 0.5]], "relaxed_in": "r²SCAN+U (U = 2.5 eV on Fe)", "starting_structure": "a calculated one from the Materials Cloud three-dimensional crystals database, as copied in the data set Massive Atomic Diversity"}, "values": {"gap_slope_with_pressure_meV_per_GPa": 9.1, "gap_slope_with_log_volume_eV": -0.73, "least_direct_gap_slope_with_log_volume_eV": -0.73, "log_moment_slope_with_log_volume": 0.06, "hydrostatic_bulk_modulus_GPa": 80.9}, "ground_state": {"method": "r²SCAN+U", "program": "dft", "energy_above_hull_meV_per_atom": 22, "band_gap_eV": 2.18, "band_gap_with_spin_orbit_eV": 1.88, "magnetic_order": "antiferromagnetic"}, "notes_on_the_results": {"notes": ["With 2% less and more volume (steps of 0.02 in ln V), and the shape and atoms relaxed, in the same magnetic order, the pressure changes by +1.71 and −1.53 GPa, which is a bulk modulus of 80.9 GPa. Each 1% of volume changes a by 0.17% and c by 0.66%.", "The r²SCAN+U gap changes by +16 meV when squeezed and by −13 meV when stretched, so dE/d ln V is −0.73 eV and dE/dP is 9.1 meV per GPa.", "The gap stays direct, so the least direct gap has nearly the same slope.", "The integral of the spin density's size, which is 0.83 μB per atom, changes by −0.12% when squeezed and by +0.11% when stretched, so d ln m/d ln V is 0.06.", "Its elastic constants didn't settle whether the structure is mechanically stable, and these results are for it with its symmetry kept.", "A slope of under 1 eV in the volume is within the method's error, so even its sign is unsure.", "The remaining notes are on the crystal's structure and ground state.", "In rougher runs, whose k-points may differ, another magnetic order has nearly the lowest one's energy, and a gap in r²SCAN+U that is about 0.3 eV narrower.", "The ground state's band edges weren't searched for again with spin–orbit coupling, so its gap with that may be too wide."]}, "run_times": {"this_property": ["r²SCAN+U relaxation in a fixed cell, 5 runs (32 atoms, 100 k-points, spin-polarised): from 33 s (1 step) to 2.5 min (5 steps) on 16 vCPUs, summing to 6.0 min.", "r²SCAN+U single point with band energies, 3 runs (32 atoms, 100 k-points, bands at 29 k-points, spin-polarised): 36 to 39 s each on 16 vCPUs (AMD EPYC), summing to 1.9 min.", "Together these used 2.1 vCPU-hours."]}}